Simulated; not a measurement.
{"formula": "C22H28CoN2O10", "space_group": "P-1", "property": "orbital make-up of the electronic states", "method": {"name": "r²SCAN+rVV10, with Löwdin's projections of the states", "program": "our DFT code", "known_error": "In our tests on 61 crystals, our DFT code and VASP agreed within 0.05 eV on a centre and 1 point on a share nine times in ten, but another choice of orbitals often changes a share by 10 to 60% of itself, and typically moves a centre by 0.1 eV, or by 0.3 for an early metal's d and 0.7 for a metal's p."}, "notes": ["Our DFT code projects the states on free atoms' orbitals, made orthogonal by Löwdin's method, and our own script averages over energy, so counts and shares are approximate.", "A shell's centre is the mean energy of the middle 80% of its filled states, over all its element's atoms, and its marks are the means around their 10% and 90% points. Its count includes its share of the bonds, so a formally empty shell has one too.", "What a shell has below the lowest energy that is counted, as in the 2s bands of N, O and F, is left out, so its count can be short.", "Energies are from the valence-band top, and states are counted down to −12 eV. A shell may have gaps between its marks, so its centre is a mean and needn't be a level. Weight in a distant band can pull a mark far out, and the centre too.", "The shares of the highest filled and the lowest empty state are means over any states that are degenerate with them. Those within 0.3 eV can differ, since a flatter band nearby can outweigh that state.", "The rest of the states lies in shells that aren't named, such as most elements' outer s, or in no orbital, as between the atoms. Most metals' empty p shells aren't projected on, so their neighbours' counts and shares take in part of that weight.", "The remaining notes are on the crystal's structure and ground state.", "Without a U, the gap in r²SCAN+rVV10 of a compound with moments on an open d shell can be several times too narrow.", "r²SCAN+rVV10 can choose the wrong magnetic order, or give one to a crystal that really has none."], "caution": "The crystal's structure or ground state is in some doubt; see the notes after the results.", "values": {"filled_shells": {"N 2p": {"electrons_per_atom": 3.4, "centre_eV": -5.2, "lower_mark_eV": -9.1, "upper_mark_eV": -2.2}, "H 1s": {"electrons_per_atom": 0.5, "centre_eV": -6.81, "lower_mark_eV": -9.5, "upper_mark_eV": -3.8}, "Co 3d": {"electrons_per_atom": 7.2, "centre_eV": -1.82, "lower_mark_eV": -4.9, "upper_mark_eV": -0.1}, "C 2p": {"electrons_per_atom": 2.6, "centre_eV": -5.79, "lower_mark_eV": -9.4, "upper_mark_eV": -2.2}, "O 2p": {"electrons_per_atom": 4.8, "centre_eV": -4.96, "lower_mark_eV": -8.8, "upper_mark_eV": -2.4}}, "shares_within_0.3_eV_of_the_valence_band_top_percent": {"Co 3d": 91, "O 2p": 4, "C 2p": 3, "the rest": 1}, "shares_within_0.3_eV_of_the_conduction_band_bottom_percent": {"C 2p": 69, "N 2p": 18, "O 2p": 9, "Co 3d": 2, "the rest": 3}, "shares_of_the_highest_filled_state_percent": {"Co 3d": 86, "O 2p": 7, "C 2p": 6, "the rest": 1}, "shares_of_the_lowest_empty_state_percent": {"C 2p": 73, "N 2p": 18, "O 2p": 6, "the rest": 3}, "other_spins_edge_below_the_valence_band_top_eV": 0.49, "other_spins_edge_above_the_conduction_band_bottom_eV": 0.0, "top_and_bottom_have_opposite_spins": true}, "structure": {"cell": {"a": 6.943, "b": 8.822, "c": 10.619, "alpha": 75.82, "beta": 73.65, "gamma": 68.79}, "sites": [["N", "2i", 0.1025, 0.2202, 0.9336], ["H", "2i", 0.022, 0.9173, 0.3833], ["H", "2i", 0.1295, 0.2622, 0.4268], ["H", "2i", 0.1253, 0.7272, 0.7013], ["H", "2i", 0.1714, 0.7335, 0.2104], ["H", "2i", 0.196, -0.0178, 0.54], ["H", "2i", 0.1892, 0.9422, 0.7608], ["H", "2i", 0.2771, 0.4914, 0.3809], ["H", "2i", 0.3376, 0.5785, 0.8697], ["H", "2i", 0.3443, 0.9464, 0.3196], ["H", "2i", 0.3664, 0.9013, 0.8401], ["H", "2i", 0.3896, 0.2532, 0.5836], ["H", "2i", 0.4447, 0.3248, 0.0386], ["H", "2i", 0.4146, 0.6531, 0.5121], ["H", "2i", 0.5101, 0.3393, 0.6633], ["Co", "1a", 0, 0, 0], ["C", "2i", 0.0431, 0.3555, 0.8407], ["C", "2i", 0.0623, 0.6262, 0.718], ["C", "2i", 0.0805, 0.3673, 0.3515], ["C", "2i", 0.1061, 0.6336, 0.2309], ["C", "2i", 0.1279, 0.4883, 0.8149], ["C", "2i", 0.1646, 0.498, 0.3251], ["C", "2i", 0.2415, 0.2149, 0.9998], ["C", "2i", 0.2755, 0.4768, 0.8875], ["C", "2i", 0.293, 0.066, 0.1038], ["C", "2i", 0.3332, 0.3395, 0.9796], ["C", "2i", 0.4628, 0.727, 0.4178], ["O", "2i", 0.1287, 0.0413, 0.6164], ["O", "2i", 0.2139, 0.955, 0.1118], ["O", "2i", 0.2304, 0.8856, 0.8471], ["O", "2i", 0.2969, 0.8794, 0.4054], ["O", "2i", 0.4076, 0.059, 0.1793]], "relaxed_in": "r²SCAN+rVV10", "starting_structure": "a measured one from the Crystallography Open Database"}, "ground_state": {"method": "r²SCAN+rVV10", "program": "our DFT code", "energy_above_hull_meV_per_atom": 142, "magnetic_order": "ferromagnetic", "kind_of_order_is_decided_in_this_method": false}, "notes_on_the_results": {"notes": ["The remaining notes are on the crystal's structure and ground state.", "Its volume ends 8% smaller than in the measured structure from which it began. The calculation leaves out thermal and zero-point expansion.", "The magnetic order is undecided, since the lowest states are too close to rank with confidence."]}, "run_times": {"this_property": ["Our DFT code, r²SCAN+rVV10 single point with density of states (63 atoms, 36 k-points, 378-point k-mesh for the density of states, spin-polarised): 20 min on 16 vCPUs (AMD EPYC)."]}}